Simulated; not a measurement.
{"formula": "Au3InGe", "space_group": "P2_1/m", "property": "Mössbauer parameters", "of": {"nucleus": "197Au"}, "method": {"name": "r²SCAN", "program": "dft", "known_error": "Those of linear gold(I) were 11 to 38% too small, and those of square-planar gold(III) up to 1.9 mm/s off, most of all where the measured one is near zero."}, "notes": ["Spin–orbit coupling is left out, which can move the gradients at and beside Au and In. In our tests it moved some heavy elements' by next to nothing, and Bi's in Bi₂Se₃ by over half."], "values": {"sites": {"Au1": {"isomer_shift_mm_per_s": null, "quadrupole_splitting_mm_per_s": -1.32, "Vzz_1e21_V_per_m2": -12.1, "asymmetry": 0.39, "Vzz_axis": "at 36° to its shortest bond (to Ge)"}, "Au2": {"isomer_shift_mm_per_s": null, "quadrupole_splitting_mm_per_s": 1.84, "Vzz_1e21_V_per_m2": 16.7, "asymmetry": 0.48, "Vzz_axis": "at 64° to its shortest bond (to Ge)"}}}, "structure": {"cell": {"a": 5.047, "b": 7.094, "c": 5.742, "beta": 98.36}, "sites": [["Au", "2e", 0.0275, 0.25, 0.0488], ["Au", "4f", 0.3403, 0.551, 0.2906], ["In", "2e", 0.1365, 0.25, 0.5701], ["Ge", "2e", 0.5464, 0.25, 0.1324]], "relaxed_in": "r²SCAN", "starting_structure": "a calculated one from the Alexandria database"}, "ground_state": {"method": "r²SCAN", "program": "dft", "energy_above_hull_meV_per_atom": 97, "magnetic_order": "none"}, "notes_on_the_results": {"notes": ["The parameters are for atoms at rest. Velocities are for the γ ray of 77.3 keV. The splitting has the sign of eQVzz, for the ground level's tabulated quadrupole moment Q of +547 mb (Stone, IAEA, INDC(NDS)-0833, 2021). A site's number counts its element's sites in the structure's order.", "At Au1 the isomer shift comes out as +1.80 mm/s.", "At Au2 the isomer shift comes out as +2.05 mm/s.", "By Löwdin's projections in the DFT code, Au1's d orbitals hold 9.65 electrons, and dxy + dx²−y² − (dxz + dyz)/2 − dz² is +0.10, with z along the axis of Vzz; Au2's d orbitals hold 9.66 electrons, and dxy + dx²−y² − (dxz + dyz)/2 − dz² is 0.00, with z along the axis of Vzz. These counts move charge from anions to cations, so they compare only between sites with like neighbours, and to about 0.03 electron. A positive imbalance makes Vzz more positive, but uneven p orbitals, which aren't counted, often outweigh it.", "The isomer shift is against a source in Pt, from the density at the nucleus by a straight line that is fitted to the measured shifts of 12 sites. It misses those by nearly a fifth of their range, so the shift isn't given as a value."]}, "run_times": {"this_property": ["r²SCAN single point with electric field gradients (10 atoms, 1,920 k-points): 30 s on 16 vCPUs (AMD EPYC).", "r²SCAN single point with electric field gradients on a coarser k-mesh as a check (10 atoms, 864 k-points): 2.4 min on 4 vCPUs (Intel Xeon).", "r²SCAN single point (10 atoms, 420 k-points): 20 s on 16 vCPUs (AMD EPYC).", "Together these used 23 vCPU-minutes."]}}